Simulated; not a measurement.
{"material": "amorphous As₁₇Se₈₃", "family": "selector and phase-change alloys", "design": {"base": "Se", "second": "As", "second_percent": 17, "third": null, "third_percent": 0, "fourth": null, "fourth_percent": 0}, "nominal_atomic_percent": {"As": 17.0, "Se": 83.0}, "method": "A learned potential (a NEP) cooled 6 melts of about 100 atoms (starting temperature 1200 K) at 0.7 K/ps, under 0.3 GPa, and another, PET-MAD, annealed them. r²SCAN+rVV10 then relaxed each glass's atoms and volume at 0 K. The melts were cooled under a load, which was chosen to bring six trial glasses near their measured densities. So fast a quench leaves more disorder than a real glass has, and the composition may really crystallise or unmix. The cells were relaxed in r²SCAN+rVV10 at one k-point, without spin, first by VASP and then more tightly by our DFT code, which moved a cell's atoms by up to 0.41 Å. The density, the neighbours, the spectrum and HSE06's levels are our DFT code's, of the cells as it left them. The moduli, the formation energy and any dielectric constant are VASP's, of the cells as VASP had left them. A cell counts as relaxed if no force is over 0.15 eV/Å. A learned potential proposes how the ions follow a strain or a field, and directions in which it slides are pinned. That can leave one cell's modulus a fifth too high. The moduli are Voigt's averages, an upper bound. Neighbours are counted within 0.4 Å of the sum of their covalent radii but not across four-membered rings, and their means are over the atoms. The mean bond length averages each kind of bond's median. The formation energy is from the elements' crystals and molecules, whose runs had their own cutoff and k-meshes, with no correction. The electrons' responses are plain r²SCAN's. The spectrum is our DFT code's, of independent electrons on a 2×2×2 mesh, with the empty bands raised by HSE06's shift. Tauc's line is fitted where α is 100,000 to 400,000 per cm. The index is at 1550 nm, from that spectrum alone. The index leaves out the defects' absorption, below the Tauc gap or under 0.25 eV in r²SCAN. From that cut up to the foot of the range of Tauc's fit, or to 0.2 eV above the cut if that is higher, ε₂ is capped by a curve of Tauc's form, (1 − cut/E)², which is scaled to meet the spectrum there, so that ε₂ falls to zero with no step. That shape is a choice. The index's standard error holds the cut and the cap still. A nearly gapless cell's index can be a fifth from the others'. The gap between a cell's HSE06 levels is left out where its gap at Γ in r²SCAN+rVV10 is under 0.25 eV, as such a cell may have a lower state with spin. In plain r²SCAN the mean gap of the cells whose HSE06 gaps are given is 0.98 eV at Γ, but 0.90 eV on the spectrum's mesh, so a gap at Γ can overstate a cell's band gap.", "check_against_measurements": {"summary": "Against measurements on chalcogenide films and glasses, this method's mean error, and its root-mean-square error in a change, were: density 3% low and 4% (32 cases, and 1 with no value); Young's modulus 14% low and 20% (32 cases); index 7% high and 11% (18 cases); dielectric constant κ 4% high and 24% (8 cases, and 2 with no value); Tauc gap 22% low and 29% (27 cases). Over amorphous materials of all sorts, they were 1% high and 2% for 50 bond lengths, and 1% high and 13% for 53 coordination numbers. Between like materials the Tauc gap did no better than predicting no change. There were too few cases to judge dielectric constant κ. No formation energy or thermal conductivity was compared. The check didn't have the cap on the spectrum, or our DFT code's relaxation, spectra and levels, so the errors with those are untested.", "properties": {"density": {"bar": "met", "least_change_taken_as_resolved": "10%"}, "Young's modulus": {"bar": "missed, with an error in a change of 20%, against a bar of 13% and 44% for predicting no change", "least_change_taken_as_resolved": "22%"}, "refractive index": {"bar": "missed, with an error in a change of 11%, against a bar of 3.5% and 22% for predicting no change", "least_change_taken_as_resolved": "13%"}, "mean bond length": {"bar": "missed, with an error in a change of 2.7% among films, against a bar of 2% and 22% for predicting no change", "least_change_taken_as_resolved": "4%"}, "mean coordination number": {"bar": "missed, with an error in a change of 13% (15% among films), against a bar of 10% and 69% for predicting no change", "least_change_taken_as_resolved": "17%"}}, "failed": {"Tauc gap, between like materials": "an error in a change of 29%, against a bar of 9% and 24% for predicting no change"}}, "density_g_per_cm3": {"mean": 4.292, "standard_error": 0.023, "cells": 5}, "youngs_modulus_gpa": null, "refractive_index": {"mean": 2.733, "standard_error": 0.021, "cells": 5}, "static_dielectric_constant": {"mean": 9.648, "standard_error": 0.027, "cells": 2}, "tauc_gap_ev": {"mean": 1.463, "standard_error": 0.042, "cells": 5}, "mean_coordination": {"mean": 2.167, "standard_error": 0.009, "cells": 5}, "mean_bond_length_angstrom": {"mean": 2.387, "standard_error": 0.001, "cells": 5}, "formation_energy_ev_per_atom": {"mean": 0.041, "standard_error": 0.001, "cells": 5}, "reuss_lower_bound_on_youngs_modulus_gpa": null, "neighbours": {"As": {"Se": {"number": 3.0, "median_distance_angstrom": 2.424}}, "Se": {"As": {"number": 0.617, "median_distance_angstrom": 2.424}, "Se": {"number": 1.378, "median_distance_angstrom": 2.354}}}, "spectrum": {"note": "Near and below the gap it includes the defect states that so fast a quench leaves. There one cell's transition can dominate, and so coarse a mesh can exaggerate it.", "photon_energy_ev": [0.5, 1.0, 1.5, 2.0, 2.5, 3.0, 3.5, 4.0, 4.5], "epsilon_2": [0.0, 0.494, 0.414, 1.905, 4.851, 7.059, 8.311, 8.761, 8.35]}, "each_cells_hse06_gap_between_levels_at_gamma_ev": [null, 0.926, 1.592, 1.649, 1.486], "hse06_shift_of_the_spectrum_ev": 0.525, "each_cells_refractive_index": [2.746, 2.652, 2.769, 2.736, 2.759], "notes_on_the_results": {"why_null": "Values of youngs_modulus_gpa and reuss_lower_bound_on_youngs_modulus_gpa that aren't known to be sound are left out.", "remarks": ["Cell 1 gave no response to a field. As VASP had left it, its gap in r²SCAN is under 0.25 eV, which is too narrow for a finite field.", "Cell 4 gave no relaxation. The relaxation stalled.", "HSE06's highest filled and lowest empty levels at Γ may be a defect's.", "HSE06's shift is how much further apart it puts the six levels on each side of the gap, on average, than r²SCAN does.", "Tauc's line is fitted to the cells' mean r²SCAN spectrum of independent electrons, raised by HSE06's shift, where α is 100,000 to 400,000 cm⁻¹.", "The cells that have a spectrum have a mean density of 4.292 g/cm³.", "The index depends on the place and the shape of its cut. With a linear ramp from 0.2 eV below the cut to 0.2 eV above it, in place of the cap, it would be 2.741."]}, "run_times": ["melt and quench on a learned NEP in LAMMPS, and an anneal on PET-MAD-S 1.6, 6 runs (97 to 104 atoms): 695 to 974 s each on 4 vCPUs (AMD EPYC, Intel Xeon).", "r²SCAN+rVV10 relaxation in our DFT code, 5 runs (97 to 104 atoms): 61 to 436 s each on 8 vCPUs (AMD EPYC, Intel Xeon).", "r²SCAN optical spectrum and HSE06 levels in our DFT code, 5 runs (97 to 104 atoms): 134 to 1,643 s each on 16 vCPUs (AMD EPYC, Intel Xeon)."]}